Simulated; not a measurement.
{"formula": "Sc5Mg4Cu", "space_group": "P4/mmm", "property": "optical response and colour of a metal", "method": {"name": "r²SCAN", "program": "dft", "known_error": "In our tests on 21 metals, its reflectance near 633 nm missed the measured one by 4 percentage points in the median, but by 19 to 28 in copper, TiN and AuAl₂, and in an earlier test by 38 in VN."}, "notes": ["The spectrum is that of independent particles, without local fields or spin–orbit coupling. The free electrons' damping isn't calculated, but taken as 0.1 eV. The transitions between bands are smeared by 0.1 eV, and their lifetimes, which would smooth peaks and dips, are left out.", "A reflectance is a flat surface's at normal incidence, and the colour is that of its mirror reflection in daylight. They and ε are means over polarisations. The film is free-standing and has that mean ε, and the sunlight is AM1.5G. The sphere is far smaller than the wavelength, and a value for a range is a mean over photon energy.", "These are the figures of the magnetic order that is given, and can change much with that order. The plasma energy and colour can be far off if the moments are false.", "The lowest plasmon is taken as the first energy at which ε₁ rises through zero with an ε₂ under 2, or under 5 if that zero is sharp. The strongest peak of energy loss can lie far higher. Over 8 eV ε₁ often grazes zero, so the plasmon can be many eV wide, and another zero could have counted. Its energy hasn't been tested against measurement."], "caution": "The crystal's structure or ground state is in some doubt; see the notes after the results.", "structure": {"cell": {"a": 3.406, "c": 18.941}, "sites": [["Sc", "1a", 0, 0, 0], ["Sc", "2g", 0, 0, 0.2084], ["Sc", "2g", 0, 0, 0.4201], ["Mg", "2h", 0.5, 0.5, 0.1041], ["Mg", "2h", 0.5, 0.5, 0.3122], ["Cu", "1d", 0.5, 0.5, 0.5]], "relaxed_in": "r²SCAN", "starting_structure": "a calculated one from the Alexandria database"}, "values": {"unscreened_plasma_energy_of_free_electrons_eV": 3.42, "least_unscreened_plasma_energy_over_polarisations_eV": 3.32, "polarisation_of_plasmon_and_onset": "none, as they are those of the mean ε", "lowest_plasmon_eV": 12.06, "interband_onset_eV": null, "reflectance_percent": {"450 nm": 53, "550 nm": 53, "633 nm": 53, "650 nm": 54}, "permittivity_at_633_nm": {"ε1": -3.8, "ε2": 14}, "interband_ε2": {"0.5 eV": 51, "0.75 eV": 32, "1 eV": 27, "1.25 eV": 23, "1.5 eV": 19, "2 eV": 14, "3 eV": 7.3, "5 eV": 7.5}, "plasmonic_quality_−ε1/ε2_at_633_nm": 0.27, "colour_CIELAB": {"L*": 78, "a*": 0, "b*": 0, "C*": 0}, "sunlight_absorbed_by_an_opaque_piece_percent": 41, "daylight_through_a_10_nm_film_percent": 33, "width_of_hyperbolic_range_eV": 0.0, "absorption_of_a_small_sphere_in_water_um2_per_um3": {"400 to 700 nm": 25, "700 to 1350 nm": 6.9}, "mean_interband_ε2_from_800_to_2500_nm": 29}, "ground_state": {"method": "r²SCAN", "program": "dft", "energy_above_hull_meV_per_atom": 17, "magnetic_order": "ferromagnetic", "kind_of_order_is_decided_in_this_method": false}, "notes_on_the_results": {"notes": ["The free electrons' plasma energy is 3.42 eV (3.5 across c and 3.3 along c). The mean ε₁ first rises through zero at 4.08 eV, but with an ε₂ of 5.4 that is too damped to count as a plasmon. The lowest zero that is sharp, or has little loss, is the plasmon at 12.06 eV.", "Up to 8 eV, the mean ε₂ of the transitions between bands has a local peak of 8.7 at 5.4 eV. It is already over 1 at 0.3 eV, the lowest energy that is looked at, so no onset is given. A clear window, in which it stays under 1 just above the plasmon, is looked for only where the plasmon lies under 5 eV.", "At 633 nm, by axis, ε is −2.2 + 13i across c and −7.0 + 16i along c. Depending on the polarisation, it reflects 50% across c and 60% along c, a contrast of 10 points.", "Between 0.5 and 5 eV, a small sphere of it in water absorbs with its most prominent peak at 3.96 eV, where its cross-section for each volume is 59 μm² per μm³ and ε is −0.77 + 4.7i for the polarisation that absorbs most. The sphere's plasmon needs ε₁ near −3.5 and a small ε₂.", "From 4.18 eV to 5.24 eV, ε₁ is negative for one polarisation and positive for another, and that is the widest of several such stretches. But to count as hyperbolic it has to be larger in size than ε₂ in both, and no such range is 0.05 eV wide. Within that stretch it comes nearest at 4.72 eV, where ε is 2.6 + 7.9i across c and −1.4 + 6.8i along c.", "The remaining notes are on the crystal's structure and ground state.", "The magnetic order is undecided, since the lowest states are too close to rank with confidence. DFT often gives a metal weak moments that the real one lacks, so this one's may not be real."]}, "run_times": {"this_property": ["r²SCAN single point with independent-particle optics (10 atoms, 400 k-points, 148 bands, k·p interpolation between the k-points, spin-polarised): 80 s on 16 vCPUs (AMD EPYC)."]}}